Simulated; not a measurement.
{"formula": "ZnB2C8N8", "space_group": "P-3m1", "property": "electric field gradients and quadrupole couplings", "method": {"name": "r²SCAN+rVV10", "program": "dft", "known_error": "In our tests on 74 crystals, 83 quadrupole couplings of various elements lay typically 10% from the measured ones, and within 25% four times in five, though small ones can be far off."}, "notes": ["The gradients are for atoms at rest. Vzz is the tensor's principal value of largest size. A coupling is the size of eQVzz/h, for the isotope's tabulated quadrupole moment Q (Stone, IAEA, INDC(NDS)-0833, 2021). A site's number counts its element's sites in the structure's order.", "The remaining notes are on the crystal's structure and ground state.", "The gap in r²SCAN+rVV10 is typically 20 to 30% too narrow, by our tests."], "values": {"sites": {"Zn": {"Vzz_1e21_V_per_m2": -0.48, "asymmetry": 0.0, "isotope": "67Zn", "quadrupole_coupling_size_MHz": 1.42, "highest_NQR_line_MHz": 0.427}, "B": {"Vzz_1e21_V_per_m2": -0.175, "asymmetry": 0.0, "Vzz_axis": "along c (towards a neighbouring C)", "isotope": "11B", "quadrupole_coupling_size_MHz": 0.172, "highest_NQR_line_MHz": 0.086}, "C1": {"Vzz_1e21_V_per_m2": -4.39, "asymmetry": 0.0}, "C2": {"Vzz_1e21_V_per_m2": -4.83, "asymmetry": 0.03}, "N1": {"Vzz_1e21_V_per_m2": -9.45, "asymmetry": 0.0, "isotope": "14N", "quadrupole_coupling_size_MHz": 4.67, "highest_NQR_line_MHz": 3.5}, "N2": {"Vzz_1e21_V_per_m2": -6.9, "asymmetry": 0.1, "isotope": "14N", "quadrupole_coupling_size_MHz": 3.41, "highest_NQR_line_MHz": 2.64}}}, "structure": {"cell": {"a": 7.463, "c": 5.876}, "sites": [["Zn", "1a", 0, 0, 0], ["B", "2d", "1/3", "2/3", 0.3631], ["C", "2d", "1/3", "2/3", 0.6319], ["C", "6i", 0.2181, 0.7819, 0.2711], ["N", "2d", "1/3", "2/3", 0.828], ["N", "6i", 0.1347, 0.8653, 0.2042]], "relaxed_in": "r²SCAN+rVV10", "starting_structure": "a calculated one from the Materials Project"}, "ground_state": {"method": "r²SCAN+rVV10", "program": "dft", "energy_above_hull_meV_per_atom": 556, "magnetic_order": "none"}, "notes_on_the_results": {"notes": ["By Löwdin's projections, B's p orbital along the axis of Vzz holds 0.82 electrons, and the two across it 0.80 each on average. These counts move charge from anions to cations, so they compare only between sites with like neighbours, and to about 0.03 electron. In our tests an imbalance of under 0.2 electron followed the gradient poorly."]}, "run_times": {"this_property": ["r²SCAN+rVV10 single point with electric field gradients (19 atoms, 175 k-points): 8 s on 16 vCPUs (AMD EPYC).", "r²SCAN+rVV10 single point (19 atoms, 175 k-points): 8 s on 16 vCPUs (AMD EPYC).", "Together these used 4.3 vCPU-minutes."]}}